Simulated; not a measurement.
{"formula": "ScFeAl", "space_group": "Amm2", "property": "relaxed structure and formation energy", "method": {"name": "r²SCAN", "program": "dft", "known_error": "On magnetic metals in our tests, it missed measured formation enthalpies by 0.08 eV per atom and volumes by 2% on average. Its competing phases and elements may have used any of our builds. Put on one zero, their energies agreed within 0.13 meV per atom in nine of ten, but about one magnetic run in fifty ended in another state."}, "notes": ["A learned potential took the relaxation's first steps, and DFT finished it. No distortion of lower symmetry was looked for, except any that an order of spins or orbitals brings, so the crystal may be unstable against one.", "The hull is built from a list of measured and predicted phases of these elements, in the same method. Most of those were relaxed by a learned potential and then loosely by DFT, which in a few left the potential's cell as it was.", "In our tests the cohesive energies of 22 transition metals missed by 0.4 eV per atom on average, and a compound carries its elements' errors in proportion.", "The states at the Fermi level are averaged over about 0.1 eV.", "A label such as Sc1 counts that element's sites, in the structure's order.", "The formation energy is relative to hcp Sc (ferromagnetic in r²SCAN, unlike the real metal; the moments lower that metal by about 40 meV per Sc atom), ferromagnetic bcc Fe and fcc Al.", "Our list of phases has no other structure of this formula, so none was compared.", "The relaxed crystal is itself among the listed phases, one from the Materials Project.", "r²SCAN puts the magnetic metals Cr, Fe and Co too low in energy beside many of their compounds, so one that has been made can seem unstable, most of all where that element is among its competing phases. In our tests, the formation energies of CoSb, Co₂P, Zr₂Co, HfCo₂, FeGe, FeSi and Cr₃Si lay about 0.1 to 0.2 eV per atom above measured ones, but those of Pt's alloys with Cr or Fe (CrPt₃, FePt, FePt₃ and Fe₃Pt) lay about as far below.", "r²SCAN can give a metal moments that are too large, or that the real one lacks, and can choose the wrong order."], "structure": {"cell": {"a": 8.438, "b": 5.202, "c": 8.866}, "sites": [["Sc", "4c", 0.176, 0, 0], ["Sc", "4c", 0.303, 0, 0.3369], ["Fe", "2a", 0, 0, 0.4978], ["Fe", "2b", 0.5, 0, 0.8374], ["Fe", "4d", 0, 0.2341, 0.2552], ["Al", "4c", 0.239, 0, 0.6767], ["Al", "4e", 0.5, 0.2463, 0.0823]], "relaxed_in": "r²SCAN", "before_relaxation": {"source": "a calculated one from the Materials Project", "space_group": "Amm2", "cell": {"a": 8.429, "b": 5.203, "c": 8.864}, "sites": [["Sc", "4c", 0.1759, 0, 0], ["Sc", "4c", 0.3037, 0, 0.3367], ["Fe", "2a", 0, 0, 0.4981], ["Fe", "2b", 0.5, 0, 0.8371], ["Fe", "4d", 0, 0.2342, 0.2555], ["Al", "4c", 0.2391, 0, 0.6768], ["Al", "4e", 0.5, 0.2464, 0.082]]}}, "values": {"formation_energy_eV_per_atom": -0.369, "energy_above_hull_meV_per_atom": 1, "cohesive_energy_eV_per_atom": 4.46, "band_gap_eV": 0.0, "states_at_fermi_level_per_eV_per_atom": 0.4, "unenhanced_sommerfeld_coefficient_mJ_per_K2_per_mol_of_atoms": 0.94, "density_g_per_cm3": 4.36, "volume_Å3_per_atom": 16.21, "magnetic_order": "ferromagnetic", "kind_of_order_is_decided_in_this_method": true, "net_moment_μB_per_formula_unit": 1.69, "dimensions_of_bonding": 3, "is_polar": true, "nearest_neighbours_Å": {"Fe–Fe": 2.44, "Fe–Al": 2.52, "Sc–Al": 2.91, "Sc–Fe": 2.92}, "neighbours": {"Sc1": "5 Al (1 at 2.91, 2 at 3.08 and 2 at 3.11 Å), 7 Fe (4 at 2.97, 2 at 3.00 and 1 at 3.09 Å) and 4 Sc (1 at 2.97, 2 at 3.16 and 1 at 3.17 Å)", "Sc2": "5 Fe (2 at 2.92, 1 at 2.93 and 2 at 3.09 Å), 7 Al at 3.01 to 3.08 Å and 4 Sc (2 at 3.16, 1 at 3.17 and 1 at 3.32 Å)", "Fe1 and Fe3": "4 Fe at 2.44 to 2.77 Å, 2 Al at 2.54 to 2.57 Å and 6 Sc at 2.92 to 3.00 Å [icosahedron]", "Fe2": "6 Al (2 at 2.52 and 4 at 2.62 Å) and 6 Sc at 3.09 Å [icosahedron]", "Al1": "4 Fe (2 at 2.54, 1 at 2.57 and 1 at 2.62 Å), 2 Al at 2.70 Å and 6 Sc at 2.91 to 3.08 Å [icosahedron]", "Al2": "2 Fe at 2.52 and 2.62 Å, 4 Al (1 at 2.56, 1 at 2.64 and 2 at 2.70 Å) and 6 Sc (2 at 3.04, 2 at 3.08 and 2 at 3.11 Å) [icosahedron]"}, "lowest_mixture_of_other_formulas": [{"formula": "Sc6Fe5Al7", "space_group": "P6_3/mcm", "share_of_atoms": 0.857, "formation_energy_eV_per_atom": -0.405, "structure_is_by_analogy": true}, {"formula": "ScFe2", "space_group": "Fd-3m", "share_of_atoms": 0.143, "formation_energy_eV_per_atom": -0.164, "structure_is_from": "the Materials Project"}], "energy_above_that_mixture_meV_per_atom": 1}, "run_times": {"relaxation_and_ground_state": ["r²SCAN single point (12 atoms, 48 k-points, spin-polarised): 46 s on 4 vCPUs (AMD EPYC).", "r²SCAN single point (12 atoms, 256 k-points, spin-polarised, light settings): 27 s on 16 vCPUs (AMD EPYC).", "r²SCAN relaxation, 2 runs (12 atoms, spin-polarised): 23 s (180 k-points, 5 steps) and 31 s (216 k-points, 6 steps) on 16 vCPUs (AMD EPYC).", "r²SCAN single point (12 atoms, 256 k-points, light settings): 22 s on 4 vCPUs (AMD EPYC).", "r²SCAN single point, 18 runs (spin-polarised): from 12 s (12 atoms, 256 k-points, light settings) to 29 s (24 atoms, 128 k-points, light settings) on 16 vCPUs (AMD EPYC), summing to 6.5 min.", "r²SCAN single point with band energies (12 atoms, 500 k-points, bands at 193 k-points, spin-polarised): 49 s on 16 vCPUs (AMD EPYC).", "Together these used 2.4 vCPU-hours."]}}